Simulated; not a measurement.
{"material": "amorphous Ta₀.₈Mg₀.₂O₁.₆N₀.₄ on GaN", "family": "amorphous insulators on GaN and silicon carbide", "design": {"channel": "GaN", "host": "Ta", "guest": "Mg", "share": 0.2, "nitrogen": 0.2}, "what": "one cell of amorphous Ta₀.₈Mg₀.₂O₁.₆N₀.₄", "formula": "Mg7Ta28N14O56", "method": "Quenched from the melt with the learned potential PET-MAD, which also gave the vibrations, and relaxed with its cell in r²SCAN (our DFT code). The gap with vibrations is from one snapshot, so its difference from the gap at rest is noisy. A gap is at Γ. It passes over one filled level for every 20 anions, and up to as many empty ones that are spread over fewer than ten atoms. The optical permittivity is from r²SCAN in VASP.", "check_against_measurements": {"summary": "Barriers for holes were compared with 18 photoemission values from three groups, mostly of simple oxides on GaN. A change of insulator within one group's values was 0.63 eV off, against 1.03 eV for predicting no change, but among the metal oxides alone it was hardly better than predicting no change. Barriers for electrons failed the same check (1.6 eV off, no better than no change), and oxynitrides, the interface's own dipole and the other properties are unchecked.", "properties": {"barrier for holes": {"bar": "missed, with an error in a change of 0.63 eV, where 0.5 was allowed and predicting no change gives 1.03", "least_change_taken_as_resolved": "0.65 eV"}}, "failed": {"barrier for electrons": "an error in a change of 1.63 eV, against a bar of 0.50 and 1.60 for predicting no change"}}, "known_limit": "Against 12 measured cases on GaN and SiC, ten of this method's conduction edges were within about 0.8 eV, as often high as low. MgO's was about 3 eV too low, and that of an oxide of Al and Ti 1.5 eV too high. So a change in the barrier for electrons between insulators was no better than predicting none.", "caveats": ["By our own rule, a cell is partly crystallised if its cations' strongest Bragg peak is over half a perfect crystal's. Glassy ones have 0.15 to 0.4 of it, and some lie between.", "The hybrid's gaps of these glasses can miss those of real films by about 2 eV either way. Silica's is 9.9 eV against a measured 8.9 (Afanas'ev and Stesmans, 2000), and MgO's barriers on GaN are 2.3 eV for holes and 0.1 for electrons, against a measured 1.2 and 2.8 (Supardan and colleagues, 2019)."], "quench_ps": 14.4, "partly_crystallised": false, "density_g_cm3": 7.249, "optical_permittivity_zz": 4.638, "gap_ev": {"r2scan": 3.001, "hse06": 3.835, "dielectric_dependent_pbe0": 4.317, "dielectric_dependent_pbe0_with_vibrations": 4.362}, "cations": {"Mg": {"anions_around": 4.857, "median_bond_angstrom": 2.035}, "Ta": {"anions_around": 5.429, "median_bond_angstrom": 1.983}}, "largest_force_left_ev_angstrom": 0.016, "structure_from_learned_potential": {"lattice_angstrom": [[11.302, 0.0, 0.0], [0.0, 11.302, 0.0], [0.0, 0.0, 11.302]], "sites_fractional": [["O", 0.4923, 0.8042, 0.2853], ["O", 0.5559, 0.0443, 0.2044], ["O", 0.2645, 0.1721, 0.3747], ["O", 0.1848, 0.7411, 0.1894], ["N", 0.4354, 0.0244, 0.6718], ["O", 0.9501, 0.1346, 0.5864], ["O", 0.2044, 0.6166, 0.7496], ["Ta", 0.4107, 0.9529, 0.2902], ["Ta", 0.5592, 0.997, 0.0222], ["O", 0.0894, 0.9222, 0.4929], ["Ta", 0.261, 0.306, 0.5076], ["O", 0.6189, 0.5194, 0.7149], ["N", 0.4162, 0.6963, 0.054], ["Ta", 0.7339, 0.3261, 0.3554], ["Ta", 0.4637, 0.444, 0.2858], ["O", 0.4096, 0.9301, 0.1134], ["Ta", 0.5743, 0.3798, 0.8114], ["O", 0.8614, 0.9721, 0.0692], ["O", 0.877, 0.906, 0.6266], ["O", 0.4173, 0.0388, 0.9286], ["Ta", 0.9607, 0.9108, 0.9384], ["Ta", 0.2638, 0.9928, 0.0357], ["Ta", 0.3028, 0.9836, 0.5668], ["O", 0.9891, 0.4656, 0.6443], ["N", 0.7567, 0.1716, 0.2494], ["N", 0.507, 0.6745, 0.5228], ["Ta", 0.0487, 0.4325, 0.3244], ["O", 0.0528, 0.9284, 0.7834], ["O", 0.524, 0.3273, 0.9602], ["N", 0.0054, 0.765, 0.0016], ["Mg", 0.8047, 0.2079, 0.8836], ["O", 0.9876, 0.8175, 0.2779], ["O", 0.6604, 0.6206, 0.0194], ["O", 0.2453, 0.3439, 0.9336], ["Ta", 0.565, 0.6697, 0.6758], ["N", 0.2219, 0.414, 0.6419], ["Mg", 0.8344, 0.7719, 0.3516], ["N", 0.2736, 0.8646, 0.6728], ["O", 0.4174, 0.4606, 0.8007], ["Mg", 0.6215, 0.2691, 0.0979], ["N", 0.2765, 0.1598, 0.0905], ["O", 0.6893, 0.7801, 0.6787], ["O", 0.8377, 0.0459, 0.8391], ["Ta", 0.9545, 0.3056, 0.5823], ["Ta", 0.6573, 0.0553, 0.3426], ["Ta", 0.3799, 0.7124, 0.424], ["Mg", 0.1592, 0.7797, 0.7921], ["O", 0.4836, 0.3058, 0.1969], ["O", 0.1839, 0.0963, 0.6152], ["O", 0.2352, 0.9827, 0.2264], ["Ta", 0.8712, 0.729, 0.6538], ["O", 0.9031, 0.2257, 0.0291], ["Ta", 0.9045, 0.4532, 0.8218], ["Ta", 0.7741, 0.5339, 0.1042], ["O", 0.818, 0.3441, 0.5079], ["O", 0.4, 0.2332, 0.5625], ["O", 0.5981, 0.9338, 0.8574], ["O", 0.3582, 0.6073, 0.2967], ["N", 0.27, 0.8722, 0.9081], ["O", 0.8939, 0.4926, 0.996], ["O", 0.2214, 0.5685, 0.9713], ["O", 0.9055, 0.2921, 0.7531], ["Ta", 0.1346, 0.5669, 0.5965], ["Mg", 0.371, 0.3118, 0.0501], ["O", 0.8915, 0.409, 0.3087], ["O", 0.8322, 0.6893, 0.5046], ["O", 0.1228, 0.3252, 0.2024], ["O", 0.023, 0.1064, 0.2359], ["O", 0.6735, 0.0395, 0.6403], ["O", 0.8464, 0.8222, 0.8302], ["Mg", 0.1112, 0.4186, 0.0355], ["Ta", 0.0084, 0.7026, 0.1581], ["N", 0.3142, 0.8759, 0.4166], ["O", 0.5689, 0.5701, 0.2234], ["O", 0.6619, 0.1266, 0.0054], ["O", 0.0807, 0.5392, 0.1759], ["O", 0.7206, 0.3903, 0.1733], ["O", 0.3296, 0.407, 0.4003], ["Ta", 0.2838, 0.6173, 0.1167], ["O", 0.7438, 0.9215, 0.3564], ["N", 0.844, 0.6474, 0.2037], ["Ta", 0.0324, 0.9952, 0.6243], ["O", 0.0633, 0.4469, 0.8619], ["Ta", 0.3943, 0.8997, 0.8004], ["O", 0.6323, 0.8576, 0.0781], ["O", 0.8458, 0.5953, 0.7601], ["O", 0.0369, 0.7089, 0.6483], ["O", 0.7385, 0.3768, 0.8676], ["O", 0.5784, 0.2528, 0.7097], ["Ta", 0.5567, 0.7107, 0.1286], ["Ta", 0.5368, 0.1297, 0.5813], ["Ta", 0.738, 0.9425, 0.759], ["Ta", 0.1844, 0.167, 0.2299], ["O", 0.3359, 0.4579, 0.1448], ["Mg", 0.1417, 0.8695, 0.3305], ["O", 0.0704, 0.5592, 0.4301], ["O", 0.4626, 0.7432, 0.7826], ["N", 0.0809, 0.3173, 0.4575], ["O", 0.6693, 0.1854, 0.4575], ["O", 0.0937, 0.9986, 0.011], ["Ta", 0.2528, 0.4628, 0.8191], ["O", 0.2561, 0.6515, 0.5163], ["Ta", 0.8841, 0.1171, 0.1453], ["N", 0.5964, 0.4047, 0.3865], ["N", 0.4941, 0.037, 0.4267]]}, "structure_after_r2scan": {"lattice_angstrom": [[11.401, 0.015, 0.266], [0.015, 11.582, -0.061], [0.266, -0.061, 10.985]], "sites_fractional": [["O", 0.4973, 0.8066, 0.2833], ["O", 0.5541, 0.0437, 0.2027], ["O", 0.2646, 0.1796, 0.3726], ["O", 0.1818, 0.7244, 0.1973], ["N", 0.4338, 0.0325, 0.684], ["O", 0.962, 0.1343, 0.5841], ["O", 0.2011, 0.6102, 0.7517], ["Ta", 0.4081, 0.9474, 0.2899], ["Ta", 0.5577, 0.0015, 0.0159], ["O", 0.079, 0.9142, 0.4829], ["Ta", 0.2644, 0.3077, 0.5035], ["O", 0.6191, 0.5225, 0.7169], ["N", 0.4197, 0.6931, 0.049], ["Ta", 0.7286, 0.3263, 0.3601], ["Ta", 0.4747, 0.4497, 0.2892], ["O", 0.407, 0.9315, 0.1111], ["Ta", 0.5741, 0.3859, 0.812], ["O", 0.8606, 0.9738, 0.0653], ["O", 0.8787, 0.9055, 0.6211], ["O", 0.4172, 0.0408, 0.9282], ["Ta", 0.9664, 0.9044, 0.9384], ["Ta", 0.2623, 0.9969, 0.0343], ["Ta", 0.3215, 0.9787, 0.5632], ["O", 0.9816, 0.4648, 0.6412], ["N", 0.7515, 0.17, 0.2509], ["N", 0.5122, 0.6873, 0.524], ["Ta", 0.0428, 0.4314, 0.3259], ["O", 0.0591, 0.919, 0.7755], ["O", 0.5251, 0.3395, 0.9678], ["N", 0.0105, 0.7634, 0.001], ["Mg", 0.8067, 0.2103, 0.8818], ["O", 0.9838, 0.8144, 0.2747], ["O", 0.6696, 0.6338, 0.0124], ["O", 0.2414, 0.3451, 0.9376], ["Ta", 0.5762, 0.6729, 0.6762], ["N", 0.2146, 0.4109, 0.6446], ["Mg", 0.8287, 0.7797, 0.3554], ["N", 0.3057, 0.8497, 0.6606], ["O", 0.4147, 0.4536, 0.7963], ["Mg", 0.6243, 0.2713, 0.0989], ["N", 0.2741, 0.1607, 0.0898], ["O", 0.6967, 0.7829, 0.6815], ["O", 0.8367, 0.0549, 0.8229], ["Ta", 0.9528, 0.2999, 0.5833], ["Ta", 0.6479, 0.0558, 0.3423], ["Ta", 0.3806, 0.7139, 0.4319], ["Mg", 0.1726, 0.778, 0.7797], ["O", 0.4862, 0.3095, 0.2052], ["O", 0.1904, 0.0729, 0.6122], ["O", 0.2243, 0.9852, 0.2238], ["Ta", 0.8769, 0.73, 0.6607], ["O", 0.9017, 0.2238, 0.0291], ["Ta", 0.9014, 0.4569, 0.8237], ["Ta", 0.7578, 0.5409, 0.1177], ["O", 0.8108, 0.3207, 0.5171], ["O", 0.3939, 0.2336, 0.5659], ["O", 0.5991, 0.9385, 0.8487], ["O", 0.3786, 0.6105, 0.2985], ["N", 0.2738, 0.8742, 0.9051], ["O", 0.8735, 0.4954, 0.9982], ["O", 0.2241, 0.5645, 0.9755], ["O", 0.9161, 0.2939, 0.7592], ["Ta", 0.1306, 0.5598, 0.5978], ["Mg", 0.3674, 0.3144, 0.0546], ["O", 0.8854, 0.4105, 0.3237], ["O", 0.8394, 0.6922, 0.5079], ["O", 0.1209, 0.3232, 0.2014], ["O", 0.0156, 0.111, 0.2411], ["O", 0.6708, 0.0404, 0.6281], ["O", 0.8481, 0.8322, 0.8327], ["Mg", 0.1051, 0.4145, 0.0386], ["Ta", 0.0043, 0.6956, 0.1591], ["N", 0.3056, 0.8689, 0.4086], ["O", 0.5861, 0.5697, 0.2117], ["O", 0.6574, 0.1308, 0.9993], ["O", 0.0652, 0.5321, 0.1745], ["O", 0.7231, 0.3865, 0.1801], ["O", 0.3386, 0.4119, 0.4042], ["Ta", 0.2905, 0.6127, 0.1184], ["O", 0.7386, 0.9286, 0.3538], ["N", 0.8391, 0.6505, 0.2087], ["Ta", 0.0342, 0.9922, 0.618], ["O", 0.0569, 0.4498, 0.8687], ["Ta", 0.405, 0.8957, 0.7992], ["O", 0.625, 0.8605, 0.067], ["O", 0.845, 0.5995, 0.7652], ["O", 0.0417, 0.7051, 0.6498], ["O", 0.7374, 0.376, 0.8598], ["O", 0.5755, 0.2535, 0.7144], ["Ta", 0.5573, 0.7166, 0.1215], ["Ta", 0.5324, 0.1374, 0.5948], ["Ta", 0.7443, 0.9501, 0.7457], ["Ta", 0.1771, 0.1667, 0.2334], ["O", 0.3397, 0.4595, 0.1507], ["Mg", 0.1396, 0.8602, 0.322], ["O", 0.075, 0.5581, 0.4276], ["O", 0.4735, 0.7405, 0.7905], ["N", 0.0833, 0.3191, 0.4566], ["O", 0.6421, 0.1922, 0.4527], ["O", 0.0947, 0.0005, 0.0069], ["Ta", 0.2509, 0.4599, 0.8191], ["O", 0.2604, 0.6384, 0.5186], ["Ta", 0.8836, 0.1154, 0.1453], ["N", 0.5983, 0.4173, 0.3979], ["N", 0.4794, 0.0286, 0.4338]]}, "run_times": ["r²SCAN and HSE06 on the channel's crystal in our DFT code (4 atoms): 11 s on 16 vCPUs (Intel Xeon).", "melt, quench and vibrations of the glass with PET-MAD, 6 runs (105 atoms): 1,422 to 2,024 s each on 4 vCPUs (AMD EPYC).", "r²SCAN relaxation of the glass in our DFT code, 6 runs (105 atoms): 217 to 990 s each on 16 vCPUs (Intel Xeon).", "levels of the glass in our DFT code, once with HSE06 and twice with dielectric-dependent PBE0, 6 runs (105 atoms): 327 to 1,261 s each on 16 vCPUs (Intel Xeon).", "melt and quench of the insulator on the channel with PET-MAD, 10 runs (281 atoms): 540 to 1,543 s each on 16 vCPUs (AMD EPYC, Intel Xeon).", "r²SCAN relaxation of the stack in our DFT code, 10 runs (371 atoms): 435 to 1,227 s each on 16 vCPUs (Intel Xeon)."]}